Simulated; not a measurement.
{"formula": "La2Au4Sn3Ge", "space_group": "P-4m2", "property": "band gap", "method": {"name": "HSE06, without phonons or spin–orbit coupling", "program": "dft", "known_error": "In our tests HSE06 closed several narrow gaps, of up to 0.3 eV, and an optical one of 0.75 eV. A zero can also be false where the real crystal has a lower symmetry."}, "values": {"band_gap_eV": 0.0, "band_gap_with_spin_orbit_eV": null}, "structure": {"cell": {"a": 4.681, "c": 10.828}, "sites": [["La", "2g", 0, 0.5, 0.249], ["Au", "1a", 0, 0, 0], ["Au", "1b", 0.5, 0.5, 0], ["Au", "2g", 0, 0.5, 0.6233], ["Sn", "1c", 0.5, 0.5, 0.5], ["Sn", "2g", 0, 0.5, 0.8675], ["Ge", "1d", 0, 0, 0.5]], "relaxed_in": "r²SCAN", "starting_structure": "a calculated one from the Alexandria database"}, "ground_state": {"method": "r²SCAN", "program": "dft", "energy_above_hull_meV_per_atom": 20, "band_gap_eV": 0.0, "band_gap_with_spin_orbit_eV": 0.0, "magnetic_order": "none"}, "notes_on_the_results": {"notes": ["HSE06 with spin–orbit coupling wasn't run, since so plain a metal would have no gap with it either."]}, "run_times": {"this_property": ["HSE06 single point with band energies (10 atoms, 64 k-points, bands at 8 k-points): 42 s on 16 vCPUs (AMD EPYC)."]}}